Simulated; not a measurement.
{"formula": "NaTl2InBr4", "space_group": "P2/m", "property": "electric field gradients and quadrupole couplings", "method": {"name": "r²SCAN+rVV10", "program": "dft", "known_error": "In our tests on 74 crystals, 83 quadrupole couplings of various elements lay typically 10% from the measured ones, and within 25% four times in five, though small ones can be far off."}, "notes": ["The gradients are for atoms at rest. Vzz is the tensor's principal value of largest size. A coupling is the size of eQVzz/h, for the isotope's tabulated quadrupole moment Q (Stone, IAEA, INDC(NDS)-0833, 2021). A site's number counts its element's sites in the structure's order.", "Spin–orbit coupling is left out, which can move the gradients at and beside Tl and In. In our tests it moved some heavy elements' by next to nothing, and Bi's in Bi₂Se₃ by over half.", "We haven't compared a gradient at Tl1 and Tl2 with measurement, so the known error doesn't cover it.", "The remaining notes are on the crystal's structure and ground state.", "Without spin–orbit coupling, the gap in r²SCAN+rVV10 of a halide of Tl or Pb is typically about 10% too narrow.", "With spin–orbit coupling a gap in r²SCAN+rVV10 is usually too narrow, so it needn't be nearer the real one than the gap without."], "structure": {"cell": {"a": 7.893, "b": 4.485, "c": 7.942, "beta": 108.67}, "sites": [["Na", "1a", 0, 0, 0], ["Tl", "1e", 0.5, 0.5, 0], ["Tl", "1g", 0.5, 0, 0.5], ["In", "1f", 0, 0.5, 0.5], ["Br", "2m", 0.2343, 0, 0.7617], ["Br", "2n", 0.2263, 0.5, 0.2282]], "relaxed_in": "r²SCAN+rVV10", "starting_structure": "a calculated one from the Alexandria database"}, "values": {"sites": {"Na": {"Vzz_1e21_V_per_m2": 0.115, "asymmetry": 0.16, "isotope": "23Na", "quadrupole_coupling_size_MHz": 0.288, "highest_NQR_line_MHz": 0.145}, "Tl1": {"Vzz_1e21_V_per_m2": -3.26, "asymmetry": 0.45}, "Tl2": {"Vzz_1e21_V_per_m2": -2.51, "asymmetry": 0.19}, "In": {"Vzz_1e21_V_per_m2": -1.21, "asymmetry": 0.61, "isotope": "115In", "quadrupole_coupling_size_MHz": 22.6, "highest_NQR_line_MHz": 3.65}, "Br1": {"Vzz_1e21_V_per_m2": 0.67, "asymmetry": 0.08, "Vzz_axis": "at 80° to its shortest bond (to Na)", "isotope": "79Br", "quadrupole_coupling_size_MHz": 5.0, "highest_NQR_line_MHz": 2.51}, "Br2": {"Vzz_1e21_V_per_m2": -0.78, "asymmetry": 0.41, "Vzz_axis": "along b", "isotope": "79Br", "quadrupole_coupling_size_MHz": 5.79, "highest_NQR_line_MHz": 2.97}}}, "ground_state": {"method": "r²SCAN+rVV10", "program": "dft", "energy_above_hull_meV_per_atom": 53, "magnetic_order": "none"}, "notes_on_the_results": {"notes": ["By Löwdin's projections, Br1's p orbital along the axis of Vzz holds 1.78 electrons, and the two across it 1.81 each on average; Br2's p orbital along the axis of Vzz holds 1.85 electrons, and the two across it 1.81 each on average. These counts move charge from anions to cations, so they compare only between sites with like neighbours, and to about 0.03 electron. In our tests an imbalance of under 0.2 electron followed the gradient poorly."]}, "run_times": {"this_property": ["r²SCAN+rVV10 single point with electric field gradients (8 atoms, 144 k-points): 19 s on 4 vCPUs (Intel Xeon).", "r²SCAN+rVV10 single point (8 atoms, 144 k-points): 30 s on 4 vCPUs (Intel Xeon).", "Together these used 3.3 vCPU-minutes."]}}